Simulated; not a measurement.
{"formula": "Ca4BiSbS", "space_group": "I4mm", "property": "refractive index and optical absorption", "method": {"name": "r²SCAN with spin–orbit coupling, by independent particles, with the shift that would give HSE06's gap without the coupling, and without excitons, local fields or phonons", "program": "dft", "known_error": "In our tests it missed 15 measured gaps of compounds of Tl, Pb or Bi by 0.4 eV on average, mostly too low, and eight refractive indices were 4% too high."}, "notes": ["Each transition is smeared by 0.1 eV, which limits how well an onset is placed.", "The remaining notes are on the crystal's structure and ground state.", "Without spin–orbit coupling, the gap in r²SCAN+rVV10 of a compound of Pb, Bi or Po can be far wider than the real one, as it is in PbTe and Bi₂Te₃.", "With spin–orbit coupling a gap in r²SCAN+rVV10 is usually too narrow, so it needn't be nearer the real one than the gap without."], "caution": "Some of these results are doubtful; see the notes after them.", "structure": {"cell": {"a": 5.139, "c": 16.438}, "sites": [["Ca", "2a", 0, 0, 0], ["Ca", "2a", 0, 0, 0.3494], ["Ca", "4b", 0, 0.5, 0.1721], ["Bi", "2a", 0, 0, 0.8096], ["Sb", "2a", 0, 0, 0.539], ["S", "2a", 0, 0, 0.1741]], "relaxed_in": "r²SCAN+rVV10", "starting_structure": "a calculated one from the Open Quantum Materials Database"}, "values": {"refractive_index_at_long_wavelengths": 3.0, "electronic_permittivity": 8.99, "refractive_index_at_589_nm": 3.59, "refractive_index_at_589_nm_by_polarisation": {"across c": 3.63, "along c": 3.55}, "birefringence_at_long_wavelengths": 0.195, "birefringence_at_589_nm": 0.08, "abbe_number": null, "onset_of_direct_absorption_at_1_per_μm_eV": 1.39, "onset_above_band_gap_eV": 0.31, "onset_of_direct_absorption_at_10_per_μm_eV": 1.85, "direct_absorption_at_589_nm_per_μm": 16, "efficiency_of_an_ideal_solar_cell_0.5_μm_thick_by_direct_absorption_percent": 24.5}, "ground_state": {"method": "r²SCAN+rVV10", "program": "dft", "energy_above_hull_meV_per_atom": 81, "magnetic_order": "none"}, "notes_on_the_results": {"notes": ["Every transition is moved up by 0.26 eV, which without the coupling would make the least direct gap 1.51 eV, as in HSE06. The coupling narrows r²SCAN's least direct gap by 0.31 eV, to 0.94 eV, which the shift makes 1.20 eV. It narrows r²SCAN's band gap by 0.30 eV, and the same change turns the 1.38 eV in HSE06 into 1.08 eV.", "Some polarisation reaches 1 per μm at 1.36 eV, and at 1.52 eV all of them do, a spread of 0.16 eV. By axis, it is first reached at 1.36 eV across c and 1.52 eV along c.", "Up to 8 eV, the mean ε₂, smoothed by 0.1 eV, has a peak of 12 at 3.6 eV.", "Light of 589 nm lies above the direct gap, so the index there is the real part of a complex one, which we haven't tested and which can change fast with the wavelength. The mean index rises by 0.0188 from 656 to 486 nm, for an Abbe number of 138.1, which doesn't count, since the crystal absorbs at or near those wavelengths.", "Sunlight (AM1.5G) offers 44.7 mA/cm² above the band gap of 1.08 eV, of which a film 500 nm thick on a mirror, with no reflection at its front, absorbs 34.2 by direct transitions. With only the radiative loss of a perfect absorber with that gap, a film's efficiency would be 24.5%.", "Without the coupling, by the same functional and shift, absorption would reach 1 per μm at 1.73 eV, which is 0.35 eV above its band gap of 1.38 eV; at 589 nm the absorption would be 13 per μm and the index 3.85; a film's efficiency would be 22.1%."]}, "run_times": {"this_property": ["r²SCAN single point, 2 runs (7 atoms): 6 s (75 k-points) and 13 s (200 k-points) on 4 vCPUs (AMD EPYC).", "r²SCAN single point with band energies, 2 runs (7 atoms, 75 k-points): 7 s (bands at 12 k-points) and 19 s (bands at 49 k-points) on 4 vCPUs (AMD EPYC).", "HSE06 single point with band energies (7 atoms, 64 k-points, bands at 1 k-point): 13 s on 16 vCPUs (AMD EPYC).", "r²SCAN+SOC single point with band energies (7 atoms, 75 k-points, with a search for the band edges over many further k-points): 10 s on 16 vCPUs (AMD EPYC).", "r²SCAN+SOC single point with independent-particle optics (7 atoms, 147 k-points, 9,408-point k-mesh for the optics, 194 bands): 8.3 min on 16 vCPUs (AMD EPYC).", "r²SCAN single point with independent-particle optics (7 atoms, 147 k-points, 9,408-point k-mesh for the optics, 97 bands): 72 s on 16 vCPUs (AMD EPYC).", "r²SCAN single point with independent-particle optics (7 atoms, 72 k-points, 97 bands, k·p interpolation between the k-points): 49 s on 4 vCPUs (AMD EPYC).", "Together these used 2.7 vCPU-hours."]}}